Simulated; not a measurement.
{"material": "Au₇Ga₂", "family": "compounds of solder joints and wire bonds", "design": {"compound": "Au7Ga2", "pad": "Au", "solder": "Ga"}, "method": "r²SCAN with PAW at 550 eV and 0.25 eV of Methfessel–Paxton smearing, on a k-mesh that stands for a block about 54 Å wide (80 Å for cells of up to eight atoms). The cell and atoms are relaxed within their starting symmetry, from a measured structure or a listed one that a learned potential may have relaxed. The elements and rivals were relaxed beforehand in the same way. Where a crystal has no moments and its bands overlap by under 0.4 eV, its gap is given too, in r²SCAN and HSE06, without spin–orbit coupling.", "check_against_measurements": {"summary": "For plain compounds the change of volume passed its check against diffraction, where differences between two missed by 1.6 percentage points (root mean square, 106 crystals), or 2.1 for those of Fe and Co (19). Differences in the heat missed calorimetry's by 11 kJ for each mole of atoms on 44 crystals, and by 9 on 8 of Fe and Co. Young's modulus was compared with measurements on 15, one of them calculated in another structure, while Fe₃Al, tried later, gave no value. The energy above rivals is unchecked.", "properties": {"change of volume": {"bar": "met", "least_change_taken_as_resolved": "2.2 percentage points"}, "heat of reaction": {"bar": "missed, with an error in a change of 11 kJ for each mole of atoms, against a bar of 8 and 27 for predicting no change", "least_change_taken_as_resolved": "11.1 kJ/mol of atoms"}, "Young's modulus": {"bar": "missed, with an error in a ratio of a factor of 1.33, against a bar of 1.22 and 1.58 for predicting no change", "least_change_taken_as_resolved": "34%"}}}, "no_result": "The atoms rearrange under a strain of about 1%, so the crystal has no elastic constants.", "run_times": ["r²SCAN relaxation of the cell, 2 runs (27 atoms): 149 to 400 s each on 16 vCPUs (AMD EPYC, Intel Xeon).", "r²SCAN relaxation in a strained cell, 5 runs (27 atoms): 213 to 4,819 s each on 16 vCPUs (AMD EPYC, Intel Xeon)."]}